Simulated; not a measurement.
{"formula": "Rb2GdGaSi4O12", "space_group": "C2/c", "property": "refractive index and optical absorption", "method": {"name": "r²SCAN by independent particles, moved to HSE06's gap, without excitons, local fields, phonons or spin–orbit coupling", "program": "dft", "known_error": "We have no test on magnets, and in our tests on 54 other crystals with direct gaps over 1.2 eV, it missed the refractive index measured below the gap by 3% on average."}, "notes": ["In a magnet one shift for all transitions is crude, and those within an ion's own shell, which colour many such crystals, are missing. r²SCAN misplaces the f levels of Gd, so the transitions from or to them are unreliable.", "The remaining notes are on the crystal's structure and ground state.", "The gap in r²SCAN is typically 20 to 30% too narrow, by our tests.", "r²SCAN can choose the wrong magnetic order, or give one to a crystal that really has none."], "caution": "The crystal's structure or ground state is in some doubt; see the notes after the results.", "values": {"refractive_index_at_long_wavelengths": 1.58, "electronic_permittivity": 2.51, "refractive_index_at_589_nm": 1.6, "refractive_index_at_589_nm_by_polarisation": {"at 17° from a": 1.59, "along b": 1.6, "at 50° from c": 1.6}, "birefringence_at_long_wavelengths": 0.01, "birefringence_at_589_nm": 0.01, "abbe_number": 67, "onset_of_direct_absorption_at_1_per_μm_eV": 6.51, "onset_above_band_gap_eV": 0.61, "onset_of_direct_absorption_at_10_per_μm_eV": 7.78, "direct_absorption_at_589_nm_per_μm": 0, "efficiency_of_an_ideal_solar_cell_0.5_μm_thick_by_direct_absorption_percent": 0.0}, "structure": {"cell": {"a": 26.994, "b": 7.323, "c": 14.933, "beta": 123.27}, "sites": [["Rb", "8f", 0.0353, 0.2355, 0.4545], ["Rb", "8f", 0.1916, 0.0049, 0.9657], ["Gd", "8f", 0.2309, 0.2179, 0.7505], ["Ga", "8f", 0.0697, 0.199, 0.7258], ["Si", "8f", 0.0621, 0.2708, 0.922], ["Si", "8f", 0.1194, 0.1417, 0.1605], ["Si", "8f", 0.1622, 0.4756, 0.2959], ["Si", "8f", 0.1673, 0.4705, 0.508], ["O", "8f", 0.0056, 0.3252, 0.6208], ["O", "8f", 0.0672, 0.1381, 0.8412], ["O", "8f", 0.0729, 0.0105, 0.1652], ["O", "8f", 0.0923, 0.1549, 0.0324], ["O", "8f", 0.0972, 0.4616, 0.9415], ["O", "8f", 0.1126, 0.3442, 0.2005], ["O", "8f", 0.1407, 0.312, 0.772], ["O", "8f", 0.172, 0.2935, 0.5752], ["O", "8f", 0.176, 0.4032, 0.4108], ["O", "8f", 0.1874, 0.0779, 0.2266], ["O", "8f", 0.2119, 0.3651, 0.0736], ["O", "8f", 0.2224, 0.4795, 0.2985]], "relaxed_in": "r²SCAN", "starting_structure": "a measured one from the Crystallography Open Database"}, "ground_state": {"method": "r²SCAN", "program": "dft", "energy_above_hull_meV_per_atom": 0, "magnetic_order": "antiferromagnetic", "kind_of_order_is_decided_in_this_method": false}, "notes_on_the_results": {"notes": ["Every transition is moved up by 1.09 eV, which makes the least direct gap 5.90 eV, as in HSE06. That is also its band gap.", "The transition across r²SCAN's least direct gap, at Γ, is weak: its Kane energy 2|p|²/m is 0.05 eV, as a mean over polarisations. That is summed over the 2 transitions within about 0.03 eV of the lowest. The first transition at that point whose mean Kane energy is 1 eV or more lies 1.86 eV higher.", "Direct absorption that is under 1 per μm, but can still matter in a thick piece, begins at the least direct gap of 5.90 eV.", "The polarisations' onsets lie close together: their spread, from where one reaches 1 per μm to where all do, is 0.02 eV.", "Up to 13 eV, the mean ε₂, smoothed by 0.1 eV, has a peak of 2.3 at 11.1 eV.", "The onsets share the error of HSE06's gap. In our tests on crystals other than halides to which it gave 4 to 6 eV, HSE06 missed 14 measured band gaps by 0.4 eV on average, nearly always too narrow, and 28 edges of absorption by as much, either way.", "The remaining notes are on the crystal's structure and ground state.", "The magnetic order is undecided, since the lowest states are too close to rank with confidence.", "The gap depends on the order: in r²SCAN and on the same k-points, another state, with a net moment of 3.5 μB per formula unit, has a gap that is 0.06 eV narrower."]}, "run_times": {"this_property": ["HSE06 single point with band energies (80 atoms, 9 k-points, bands at 2 k-points, spin-polarised): 3.1 min on 32 vCPUs (AMD EPYC).", "r²SCAN single point with independent-particle optics (80 atoms, 40 k-points, 20-point k-mesh for the optics, 576 bands, k·p interpolation between the k-points, spin-polarised): 7.2 min on 16 vCPUs (AMD EPYC).", "r²SCAN single point with independent-particle optics (80 atoms, 40 k-points, 1 k-point for the optics, 204 empty bands, spin-polarised): 14 min on 16 vCPUs (AMD EPYC).", "Together these used 7.4 vCPU-hours."]}}